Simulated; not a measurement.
{"material": "amorphous SiO₂/largely crystalline HfO₂ with an oxide layer of 75% Nb and 25% Ac", "family": "dipole layers between amorphous silica and largely crystalline hafnia", "design": {"dopant": "Ac", "codopant": "Nb", "share": 75}, "added_cations_1e14_per_cm2": {"Ac": 1.81, "Nb": 5.44}, "method": "Learned potentials made this structure. NEP89 quenched the two films, and PET-MAD relaxed them, and then, with every mass set to 25 u, melted the middle of the stack at 5000 K, held it at 3200 K for 4.5 ps, cooled it to 1400 K in 9 ps and then to 100 K, and relaxed it. r²SCAN at 500 eV (PAW, Γ point, dipole correction) then relaxed it for up to 12 steps, towards 0.12 eV/Å. Atoms tagged 0 stayed where the potentials put them, and those tagged 2 moved as one body. The undoped stacks' and crystalline oxides' values were calculated beforehand in the DFT code, with the same PAW files. A threshold shift is the vacuum step of a blank, which is the same stack with a layer of HfO₂, less this stack's.", "check_against_measurements": "This method missed its check: for six elements, differences between mean shifts were 0.32 V off, where 0.25 was allowed and predicting no change gives 0.44. That supports a large change's direction, and not its size. The other quantities are unchecked. No measured shift was compared for Ac. No measured shift was compared for Nb.", "limits": "There is no silicon channel, gate metal or fixed charge, and the layer was put at the interface by hand. The potentials have no explicit long-range electrostatics. PET-MAD's energies favour large dipoles more than r²SCAN's do, so it probably exaggerates differences between layers. The slab's free faces can set its gap. The melt's height is fixed by an assumed volume for each oxide, which the added thickness mostly repeats.", "note": "This is one small glass. Its step scatters from glass to glass by 0.6 to 1.2 V, depending on the layer, so only the mean of many is a prediction. A state's shares are as the DFT code divides it among the atoms, and another division would give other shares.", "zero_of_the_shifts": "The blank only adds HfO₂ to HfO₂, which should shift nothing, yet its vacuum step lies 0.26 ± 0.05 V from that of the stack with no layer, for an unknown cause. So the zero of these shifts is unsure by about that much, and those from the blank were mostly more negative than the measured ones. This layer's mean shift is negative from the blank and positive from the stack with no layer, so the calculation doesn't show which way it moves a threshold.", "threshold_shift_of_all_cells_V": {"mean": -0.181, "standard_error": 0.074, "cells": 128, "mean_from_the_stack_with_no_layer": 0.084}, "r2SCAN": {"vacuum_step_hafnia_less_silica_eV": -2.083, "slab_gap_eV": 3.608, "highest_filled_state_shares": {"O": 0.95, "Si": 0.01, "Hf": 0.03, "Nb": 0.02, "Ac": 0.0}, "lowest_empty_state_shares": {"O": 0.32, "Si": 0.0, "Hf": 0.07, "Nb": 0.6, "Ac": 0.0}, "threshold_shift_V": 0.439, "largest_force_left_eV_per_angstrom": 0.094, "dopants": {"Ac": {"effective_coordination_number": 5.78, "oxygen_bond_angstrom": 2.564, "share_of_its_oxygens_on_Si": 0.0, "share_of_its_oxygens_on_Hf": 0.5}, "Nb": {"effective_coordination_number": 4.27, "oxygen_bond_angstrom": 1.899, "share_of_its_oxygens_on_Si": 0.21, "share_of_its_oxygens_on_Hf": 0.5}}, "Si_O_Si_bridges": 42, "oxygens_on_one_Si": 12, "O_O_bonds": 0}, "structure_from_the_learned_potentials": {"cell_angstrom": [10.5, 10.5, 30.0], "elements": "O O O O O O Si Si Si O O O Si O Si Si Si Si O O O O O Si O O O Si O O Si O O O Si O O O Si O O Si O O O O O Si Si O Si O O O O O Si O O Si O Si O Si Si Si O O Si O O O O Hf Hf O Hf Hf O O Hf O O O Hf O O O O O O O Hf O Hf O O O O O Hf Hf O O O Hf Hf Hf O Hf O Hf O O O Hf O Hf O O O O O Hf O O O O O Hf O O Hf O Hf O O O Hf O O Hf Hf O O O O Nb Nb O O O O O Ac Nb O O O O O Nb O O O O Nb O Ac Nb", "tags": "11001100000011010001100001110101101101101100000100001011100001010101011112222112122221212122212121222122211211112112121221211112221211111111221211111111111111111111111111", "positions_angstrom": [[1.288, 3.582, 11.172], [2.843, 5.588, 10.724], [2.245, 6.961, 6.09], [9.739, 0.756, 5.303], [0.179, 1.25, 10.882], [7.265, 10.227, 10.111], [4.377, 3.445, 6.871], [8.325, 4.834, 6.651], [2.793, 5.748, 7.018], [3.972, 4.904, 6.239], [1.731, 2.239, 8.941], [9.006, 8.667, 5.631], [4.504, 9.05, 11.486], [3.031, 4.471, 13.055], [6.05, 4.673, 8.879], [7.632, 0.381, 11.564], [5.438, 9.182, 6.707], [8.047, 7.608, 6.428], [8.058, 1.578, 7.074], [4.795, 10.333, 10.543], [3.697, 9.796, 12.682], [2.16, 9.079, 7.84], [0.265, 2.458, 6.88], [9.608, 6.411, 8.662], [4.755, 3.789, 8.431], [7.108, 3.964, 9.867], [6.51, 9.811, 17.111], [0.006, 10.196, 11.325], [3.973, 8.956, 6.032], [8.796, 4.293, 11.917], [6.451, 1.424, 6.951], [6.572, 0.158, 12.748], [0.096, 2.928, 18.664], [10.213, 9.863, 7.51], [9.536, 5.725, 11.808], [7.866, 1.961, 11.372], [1.187, 9.284, 5.432], [5.406, 5.94, 9.704], [3.212, 0.879, 12.722], [9.506, 5.06, 7.764], [9.461, 6.174, 10.247], [1.439, 0.404, 19.993], [5.422, 9.258, 8.35], [1.712, 4.614, 7.49], [3.032, 2.526, 6.757], [6.487, 8.022, 6.301], [5.645, 2.652, 6.239], [3.858, 6.483, 9.854], [9.346, 2.083, 6.213], [3.34, 6.514, 8.33], [2.411, 8.58, 6.304], [6.914, 4.845, 7.498], [5.761, 8.176, 12.125], [8.411, 7.38, 8.037], [0.471, 9.357, 10.014], [8.988, 10.055, 11.868], [1.486, 2.129, 10.538], [0.404, 7.352, 8.433], [8.251, 6.157, 5.714], [1.647, 2.975, 7.512], [6.047, 0.08, 6.148], [1.985, 4.855, 11.894], [5.942, 1.275, 8.484], [7.456, 3.515, 11.389], [10.173, 9.781, 5.889], [5.865, 10.424, 9.355], [8.738, 3.546, 5.73], [3.779, 7.938, 10.569], [0.667, 8.96, 8.454], [6.173, 3.834, 12.287], [0.6, 5.706, 12.335], [4.411, 10.234, 15.58], [6.721, 1.958, 19.642], [2.077, 4.401, 23.165], [9.074, 4.395, 23.171], [0.325, 0.26, 22.873], [0.331, 6.985, 24.266], [5.894, 0.297, 18.973], [5.988, 6.851, 17.008], [7.328, 5.51, 22.886], [5.81, 0.861, 14.465], [7.328, 0.261, 22.88], [5.58, 5.841, 24.697], [0.31, 2.982, 22.682], [3.827, 1.732, 24.266], [0.267, 5.544, 19.836], [2.075, 0.592, 24.683], [5.65, 9.366, 21.093], [5.574, 3.029, 24.65], [2.045, 9.676, 20.957], [2.086, 8.285, 24.629], [3.844, 8.234, 22.678], [0.322, 1.733, 24.265], [2.088, 0.248, 18.513], [3.835, 6.987, 24.265], [3.4, 7.695, 16.085], [9.081, 8.282, 24.643], [9.189, 5.58, 16.35], [2.081, 5.845, 24.689], [2.069, 3.032, 24.632], [5.581, 9.647, 23.161], [0.526, 7.277, 20.588], [9.077, 0.587, 24.691], [3.83, 0.261, 22.871], [5.585, 8.283, 24.641], [9.372, 9.387, 18.96], [4.892, 3.932, 13.792], [5.58, 4.396, 23.174], [4.404, 8.975, 18.431], [3.866, 8.73, 20.418], [7.402, 9.392, 19.435], [7.255, 3.849, 20.007], [5.572, 0.586, 24.689], [9.144, 8.161, 20.731], [2.556, 7.107, 20.607], [7.324, 1.733, 24.273], [5.344, 4.21, 20.89], [9.076, 9.646, 23.164], [2.713, 1.373, 11.272], [9.084, 5.839, 24.695], [3.835, 2.982, 22.685], [7.677, 4.1, 18.075], [3.832, 5.509, 22.881], [0.392, 3.616, 20.401], [2.16, 1.033, 13.924], [5.104, 7.016, 20.337], [2.407, 2.34, 16.582], [9.068, 3.03, 24.649], [7.323, 2.98, 22.688], [2.079, 9.651, 23.158], [0.549, 8.189, 18.82], [0.327, 5.508, 22.88], [3.737, 5.531, 20.026], [1.843, 1.861, 20.62], [7.062, 7.821, 20.643], [2.335, 4.309, 21.054], [9.786, 8.999, 15.106], [4.256, 0.644, 20.177], [3.801, 2.498, 20.601], [4.126, 4.508, 15.734], [0.325, 8.232, 22.68], [7.333, 6.987, 24.272], [7.745, 6.13, 17.594], [7.334, 8.231, 22.683], [10.344, 0.272, 20.015], [1.302, 4.816, 16.478], [3.674, 3.572, 18.927], [2.971, 4.295, 17.076], [8.194, 9.686, 16.079], [8.981, 3.972, 21.023], [4.622, 1.201, 17.669], [0.796, 9.748, 12.665], [3.17, 5.89, 18.17], [7.487, 6.101, 19.648], [9.623, 3.157, 16.629], [0.653, 10.457, 14.5], [6.802, 8.396, 14.906], [8.578, 6.751, 12.715], [6.018, 2.72, 14.958], [4.42, 1.845, 13.233], [10.252, 1.42, 14.965], [4.941, 8.379, 16.625], [8.738, 7.975, 17.469], [1.663, 9.869, 16.013], [5.9, 5.888, 13.918], [9.128, 0.166, 17.399], [6.849, 7.296, 13.379], [7.746, 0.622, 15.075], [0.648, 7.219, 16.501], [3.04, 0.66, 16.878]]}, "structure_after_r2SCAN": {"cell_angstrom": [10.5, 10.5, 30.0], "elements": "O O O O O O Si Si Si O O O Si O Si Si Si Si O O O O O Si O O O Si O O Si O O O Si O O O Si O O Si O O O O O Si Si O Si O O O O O Si O O Si O Si O Si Si Si O O Si O O O O Hf Hf O Hf Hf O O Hf O O O Hf O O O O O O O Hf O Hf O O O O O Hf Hf O O O Hf Hf Hf O Hf O Hf O O O Hf O Hf O O O O O Hf O O O O O Hf O O Hf O Hf O O O Hf O O Hf Hf O O O O Nb Nb O O O O O Ac Nb O O O O O Nb O O O O Nb O Ac Nb", "tags": "11001100000011010001100001110101101101101100000100001011100001010101011112222112122221212122212121222122211211112112121221211112221211111111221211111111111111111111111111", "positions_angstrom": [[1.375, 3.558, 11.199], [2.886, 5.589, 10.732], [2.245, 6.961, 6.09], [9.739, 0.756, 5.303], [0.291, 1.234, 10.95], [7.354, 10.213, 10.029], [4.377, 3.445, 6.871], [8.325, 4.834, 6.651], [2.793, 5.748, 7.018], [3.972, 4.904, 6.239], [1.731, 2.239, 8.941], [9.006, 8.667, 5.631], [4.568, 9.028, 11.475], [3.097, 4.486, 13.074], [6.05, 4.673, 8.879], [7.73, 0.356, 11.484], [5.438, 9.182, 6.707], [8.047, 7.608, 6.428], [8.058, 1.578, 7.074], [4.898, 10.319, 10.56], [3.755, 9.792, 12.656], [2.16, 9.079, 7.84], [0.265, 2.458, 6.88], [9.608, 6.411, 8.662], [4.755, 3.789, 8.431], [7.148, 3.959, 9.826], [6.845, 9.726, 17.093], [0.098, 10.172, 11.327], [3.973, 8.956, 6.032], [8.86, 4.266, 11.89], [6.451, 1.424, 6.951], [6.687, 0.094, 12.669], [0.714, 2.941, 18.56], [10.213, 9.863, 7.51], [9.592, 5.702, 11.789], [7.934, 1.943, 11.317], [1.187, 9.284, 5.432], [5.424, 5.942, 9.702], [3.352, 0.898, 12.628], [9.506, 5.06, 7.764], [9.484, 6.166, 10.241], [1.875, 0.33, 19.951], [5.422, 9.258, 8.35], [1.712, 4.614, 7.49], [3.032, 2.526, 6.757], [6.487, 8.022, 6.301], [5.645, 2.652, 6.239], [3.877, 6.489, 9.845], [9.346, 2.083, 6.213], [3.34, 6.514, 8.33], [2.411, 8.58, 6.304], [6.914, 4.845, 7.498], [5.81, 8.148, 12.113], [8.411, 7.38, 8.037], [0.53, 9.358, 10.005], [9.073, 10.031, 11.824], [1.571, 2.12, 10.539], [0.404, 7.352, 8.433], [8.251, 6.157, 5.714], [1.647, 2.975, 7.512], [6.047, 0.08, 6.148], [2.05, 4.844, 11.903], [5.942, 1.275, 8.484], [7.525, 3.499, 11.333], [10.173, 9.781, 5.889], [5.92, 10.413, 9.336], [8.738, 3.546, 5.73], [3.81, 7.946, 10.555], [0.667, 8.96, 8.454], [6.24, 3.835, 12.216], [0.651, 5.684, 12.314], [4.71, 10.207, 15.519], [6.967, 1.942, 19.6], [2.526, 4.239, 23.107], [9.523, 4.232, 23.113], [0.774, 0.097, 22.815], [0.779, 6.822, 24.208], [6.264, 0.225, 18.903], [6.371, 6.733, 17.021], [7.777, 5.348, 22.828], [6.005, 0.859, 14.383], [7.777, 0.099, 22.822], [6.028, 5.678, 24.639], [0.758, 2.819, 22.624], [4.275, 1.569, 24.208], [0.676, 5.491, 19.872], [2.524, 0.429, 24.625], [6.065, 9.247, 21.057], [6.023, 2.867, 24.592], [2.442, 9.57, 20.899], [2.534, 8.122, 24.571], [4.293, 8.071, 22.619], [0.77, 1.57, 24.207], [2.477, 0.118, 18.461], [4.284, 6.824, 24.207], [3.815, 7.657, 16.013], [9.53, 8.119, 24.585], [9.579, 5.596, 16.3], [2.53, 5.682, 24.631], [2.517, 2.869, 24.574], [6.029, 9.484, 23.103], [0.953, 7.248, 20.526], [9.526, 0.424, 24.633], [4.278, 0.099, 22.813], [6.034, 8.12, 24.583], [9.765, 9.385, 18.914], [5.0, 3.905, 13.739], [6.029, 4.233, 23.116], [4.8, 8.888, 18.366], [4.289, 8.645, 20.329], [7.814, 9.388, 19.421], [7.686, 3.797, 19.947], [6.02, 0.424, 24.63], [9.575, 8.198, 20.722], [2.972, 7.03, 20.554], [7.773, 1.57, 24.215], [5.78, 4.142, 20.85], [9.525, 9.483, 23.106], [2.86, 1.378, 11.172], [9.532, 5.677, 24.637], [4.283, 2.82, 22.626], [8.134, 4.044, 18.038], [4.281, 5.346, 22.823], [0.858, 3.531, 20.334], [2.252, 1.118, 13.777], [5.531, 6.937, 20.204], [2.78, 2.247, 16.497], [9.516, 2.867, 24.59], [7.771, 2.817, 22.63], [2.527, 9.488, 23.099], [0.923, 8.156, 18.767], [0.775, 5.345, 22.822], [4.146, 5.458, 19.949], [2.336, 1.773, 20.559], [7.497, 7.774, 20.577], [2.796, 4.202, 20.998], [10.055, 8.941, 15.081], [4.64, 0.499, 20.124], [4.304, 2.408, 20.505], [4.4, 4.497, 15.708], [0.773, 8.07, 22.622], [7.781, 6.824, 24.214], [8.175, 6.094, 17.565], [7.783, 8.068, 22.624], [10.773, 0.266, 19.96], [1.645, 4.747, 16.38], [4.127, 3.516, 18.855], [3.276, 4.2, 17.051], [8.526, 9.686, 16.043], [9.423, 3.792, 20.946], [4.976, 1.132, 17.626], [0.911, 9.668, 12.628], [3.433, 5.812, 18.136], [7.959, 6.036, 19.638], [10.092, 3.191, 16.536], [0.898, 10.42, 14.44], [6.964, 8.325, 14.922], [8.648, 6.739, 12.684], [6.171, 2.716, 14.862], [4.57, 1.825, 13.155], [10.39, 1.296, 14.93], [5.385, 8.273, 16.549], [9.083, 7.975, 17.466], [1.978, 9.834, 15.908], [6.003, 5.869, 13.847], [9.415, 0.176, 17.372], [6.936, 7.288, 13.345], [7.912, 0.525, 15.0], [1.099, 7.207, 16.454], [3.401, 0.566, 16.83]]}, "run_times": ["melt and quench of 2 cells with the learned potential PET-MAD, 64 runs (170 atoms): 3,037 to 6,193 s each on 4 vCPUs (AMD EPYC, Intel Xeon).", "r²SCAN relaxation, 128 runs (170 atoms): 350 to 2,711 s each on 16 vCPUs (AMD EPYC, Intel Xeon).", "HSE06 single point, 4 runs (170 atoms): 1,071 to 3,193 s each on 16 vCPUs (AMD EPYC, Intel Xeon)."]}